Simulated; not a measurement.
{"formula": "Sc2Pd8Au", "space_group": "C2/m", "property": "plasma frequency and Fermi velocity", "method": {"name": "r²SCAN", "program": "The DFT code and BoltzTraP2 26.3.1", "known_error": "In our tests on 28 metals, its plasma frequencies missed the measured ones by 13% in the median and were mostly too high, most of all in the magnets Fe and FeSn, at 1.7 and 2.6 times the measured."}, "notes": ["BoltzTraP2 interpolated the bands from 7082 irreducible k-points. The sums over the Fermi surface are at 300 K, without spin–orbit coupling. The plasma frequency is Drude's, unscreened. All electrons are taken to have one mean free path λ, which isn't calculated. Correlations that make electrons heavier are left out."], "values": {"plasma_frequency_eV": 4.22, "rms_fermi_velocity_1e5_m_per_s": 5.56, "resistivity_times_mean_free_path_1e-16_ohm_m2": 16.5, "lowest_plasma_frequency_eV": 3.87, "highest_plasma_frequency_eV": 4.76, "resistivity_times_mean_free_path_along_best_axis_1e-16_ohm_m2": 13.3, "resistivity_times_mean_free_path_along_worst_axis_1e-16_ohm_m2": 19.4}, "structure": {"cell": {"a": 14.195, "b": 4.061, "c": 6.358, "beta": 107.12}, "sites": [["Sc", "4i", 0.2819, 0, 0.3358], ["Pd", "4i", 0.0961, 0, 0.4532], ["Pd", "4i", 0.1767, 0, 0.9075], ["Pd", "4i", 0.3544, 0, 0.8024], ["Pd", "4i", 0.4584, 0, 0.2755], ["Au", "2a", 0, 0, 0]], "relaxed_in": "r²SCAN", "starting_structure": "a calculated one from the Alexandria database"}, "ground_state": {"method": "r²SCAN", "program": "dft", "energy_above_hull_meV_per_atom": 87, "magnetic_order": "none"}, "notes_on_the_results": {"notes": ["The plasma frequency is 4.76 eV at 17° from c, 3.98 at 17° from the normal to the bc plane and 3.87 along b, with a root mean square of 4.22. On their own k-mesh, these sums have 0.35 states per eV and atom at the Fermi level.", "The resistivity times λ is 13.3 × 10⁻¹⁶ Ω m² at 18° from c, 18.3 along b and 19.4 at 18° from the normal to the bc plane, with a harmonic mean of 16.5."]}, "run_times": {"this_property": ["r²SCAN single point with band energies, 18 runs (11 atoms, 270 k-points): from 14 s (bands at 348 k-points) to 43 s (bands at 914 k-points) on 16 vCPUs, summing to 8.0 min.", "BoltzTraP2, band interpolation and Boltzmann transport, 4 runs (11 atoms, 5 bands): from 6 s (121 irreducible k-points) to 43 s (2,646 irreducible k-points) on 4 vCPUs (AMD EPYC), summing to 65 s.", "BoltzTraP2, band interpolation and Boltzmann transport (11 atoms, 5 bands, 7,082 irreducible k-points): 1.8 min on 32 vCPUs (Intel Xeon).", "Together these used 3.2 vCPU-hours."]}}